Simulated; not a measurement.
{"conductor": "NiSi2 (fluorite)", "boundary": "Σ67 (337)[1-10] symmetric tilt boundary", "disorientation_deg": 60.5, "series": ["The resistance of grain boundaries in NiSi2 (fluorite): symmetric tilt about [1-10]", "The resistance of the Σ67 (337)[1-10] symmetric tilt boundary in cubic conductors"], "method": "Landauer transmission at zero bias between two semi-infinite perfect crystals, from plane-wave PAW DFT in our DFT code, in r²SCAN, PBEsol and LAK (the meta-GGA of Lebeda, Aschebrock and Kümmel), all on one structure. The junction's potential comes from a slab of 508 atoms, with about 15 Å or more of each crystal, k-points that span 57 Å or more, Fermi–Dirac occupations at 300 K and no search for lower electronic states. Each crystal's potential comes from a bulk run of its own. The plane waves fade out smoothly around 480 eV in r²SCAN, 360 eV in PBEsol and 570 eV in LAK. The conductance per area, G, is averaged over the electrons' energies at 300 K, with the atoms at rest, and is summed over 443 inequivalent k-points in r²SCAN, which the program refined. With G₁ and G₂ the perfect crystals' ballistic conductances, the specific resistance is 1/G − (1/G₁ + 1/G₂)/2, a formula that takes the arriving electrons' directions to be randomised. 1 fΩ m² is 10⁻¹⁵ Ω m². In r²SCAN, PBEsol and LAK we left out the program's second self-consistent run, at 300 K and on refined k-points.", "structure_found_by": "The clean boundary is flat, ordered and at 0 K. 2,445 trials on interatomic potentials, ranked by the learned potential PET-MAD, proposed its forms, at the crystal's own composition. r²SCAN relaxed the best in a periodic bicrystal, whose boundaries are about 14 Å apart, and this is the lowest that ended soundly, or the simplest that ties with it. It was then set between two perfect crystals at r²SCAN's lattice, which were held at the offset of that bicrystal's grains, and r²SCAN relaxed the 26 Å between them again, in a slab with about 7 Å or more of each.", "tests": "On 15 ordered grain boundaries in 11 conductors, 25 Å of each crystal in the slab changed the resistance by at most 0.5%. Relaxing a region about 10 Å thicker around each of those boundaries changed its resistance by at most 2%. As a second code, SIESTA with TBtrans repeated 200 of our smaller ordered boundaries in PBEsol, on the same structures and by the same formula. Of those, 95 had a guest, and 183 were drawn at random. It gave no result on 2 more. Our DFT code's whole resistance differed from SIESTA's by a median 1.3%, and by at most 20%.", "lab_check": "We found no usable measurement of the resistance of a boundary or fault in such a compound. On elemental metals' clean boundaries this method missed its lab check, as in earlier studies, since real polycrystals resisted up to several times as much.", "doubts": ["Some of these results are doubtful; see the notes after them."], "results": {"r²SCAN": {"specific_resistance_fOhm_m2": 2.6, "conductance_per_fOhm_m2": 0.2266, "perfect_crystal's_ballistic_conductance_per_fOhm_m2": 0.551, "percent_of_channels_reflected": 58.9, "program's_estimate_of_the_k_sum's_error_in_the_conductance_percent": 0.7}, "PBEsol": {"specific_resistance_fOhm_m2": 2.24, "conductance_per_fOhm_m2": 0.2542, "perfect_crystal's_ballistic_conductance_per_fOhm_m2": 0.59, "percent_of_channels_reflected": 57.0, "program's_estimate_of_the_k_sum's_error_in_the_conductance_percent": 0.8}, "LAK": {"specific_resistance_fOhm_m2": 2.92, "conductance_per_fOhm_m2": 0.208, "perfect_crystal's_ballistic_conductance_per_fOhm_m2": 0.531, "percent_of_channels_reflected": 60.8, "program's_estimate_of_the_k_sum's_error_in_the_conductance_percent": 0.8}}, "range_across_methods_as_percent_of_their_mean": 26.4, "resistivity_that_one_such_boundary_across_a_line_every_10_nm_would_add_uOhm_cm": {"r²SCAN": 26.0, "PBEsol": 22.4, "LAK": 29.2}, "copper_calculated_likewise": {"boundary": "Σ5 (210)[001] symmetric tilt boundary", "specific_resistance_fOhm_m2": {"r²SCAN": 0.142, "PBEsol": 0.14, "LAK": 0.146}, "this_boundary's_over_that": {"r²SCAN": 18, "PBEsol": 16, "LAK": 20}}, "the_boundary": {"about": "In r²SCAN, for the clean boundary in the periodic bicrystal. A bond joins unlike atoms within 2.92 Å. An atom is disturbed if its neighbours lie, as a root mean square, over a tenth of the shortest bond from their places in either grain. The grains are distorted even in their middles, so the bicrystal's two boundaries interact. ", "lattice_constants_A": [5.386, 5.386, 5.386], "energy_J_m2": 0.774, "excess_volume_A3_per_A2": 0.17, "repeat's_area_A2": 118.7, "the_boundary's_plane_is": "a mirror", "disturbed_atoms_per_nm2": 48.9, "net_bonds_missing_per_nm2": 6.7, "shortest_distances_A": {"bicrystal": {"Ni–Ni": 2.51, "Ni–Si": 2.23, "Si–Si": 2.33}, "bulk": {"Ni–Ni": 3.81, "Ni–Si": 2.33, "Si–Si": 2.69}}}, "its_electrons": {"method": "r²SCAN", "percent_reflected_at_0.15_eV_below_the_Fermi_level_at_it_and_0.15_eV_above": [59, 59, 59], "least_and_most_Bader_charge_e": {"between_the_crystals": {"Ni": [-1.11, -0.59], "Si": [0.2, 0.6]}, "in_the_lower_crystal": {"Ni": -0.99, "Si": 0.49}}}, "structure": {"repeat_in_the_plane_A": [[7.6171, 0.0, 0.0], [-1.9043, 15.5871, 0.0]], "lower_crystal": {"fills_the_heights_below_A": 0.99, "vectors_A": [[-3.8085, 0.0, 0.0], [1.9043, -15.5871, 0.0], [-1.9043, 6.2814, 0.658]], "atoms_A": [["Ni", 0.0, 15.587, 6.994], ["Si", 0.0, 16.518, 9.133], ["Si", 0.0, 18.379, 13.41]]}, "atoms_between_A": [["Ni", 3.808, 5.819, 1.068], ["Ni", 0.0, 5.819, 1.069], ["Si", -0.002, 3.492, 1.221], ["Si", 3.806, 3.492, 1.221], ["Si", 5.713, 14.433, 1.583], ["Si", 1.905, 14.433, 1.582], ["Ni", 1.905, 12.107, 1.751], ["Ni", 5.713, 12.108, 1.748], ["Si", 5.712, 9.783, 1.893], ["Si", 1.904, 9.783, 1.892], ["Si", 5.712, 5.123, 2.201], ["Si", 1.903, 5.123, 2.201], ["Ni", 1.902, 2.799, 2.362], ["Ni", 5.709, 2.799, 2.363], ["Si", 5.714, 0.463, 2.563], ["Si", 1.905, 0.463, 2.563], ["Si", 3.811, 11.424, 2.919], ["Si", 0.0, 11.425, 2.919], ["Ni", -0.001, 9.092, 3.045], ["Ni", 3.808, 9.092, 3.045], ["Si", 3.806, 6.764, 3.189], ["Si", -0.002, 6.765, 3.19], ["Si", 3.805, 2.09, 3.499], ["Si", -0.003, 2.09, 3.499], ["Ni", 5.715, 15.366, 3.739], ["Ni", 1.906, 15.365, 3.736], ["Si", 1.907, 13.038, 3.906], ["Si", 5.716, 13.038, 3.902], ["Si", 1.904, 8.399, 4.19], ["Si", 5.712, 8.4, 4.19], ["Ni", 5.709, 6.063, 4.322], ["Ni", 1.901, 6.063, 4.322], ["Si", 1.897, 3.731, 4.483], ["Si", 5.705, 3.731, 4.484], ["Si", 0.003, 14.671, 4.912], ["Si", 3.81, 14.671, 4.913], ["Ni", 3.815, 12.35, 5.084], ["Ni", 0.0, 12.35, 5.084], ["Si", 0.003, 10.028, 5.186], ["Si", 3.812, 10.029, 5.186], ["Si", -0.004, 5.358, 5.449], ["Si", 3.805, 5.359, 5.45], ["Ni", 3.799, 3.033, 5.605], ["Ni", -0.009, 3.032, 5.605], ["Si", 0.002, 0.701, 5.886], ["Si", 3.811, 0.702, 5.881], ["Si", 5.717, 11.679, 6.259], ["Si", 1.909, 11.674, 6.247], ["Ni", 1.907, 9.327, 6.33], ["Ni", 5.715, 9.33, 6.329], ["Si", 5.716, 7.004, 6.449], ["Si", 1.908, 7.003, 6.449], ["Si", 5.704, 2.311, 6.744], ["Si", 1.895, 2.31, 6.743], ["Ni", 1.912, 0.013, 7.074], ["Ni", 5.715, 0.014, 7.074], ["Si", 0.003, 13.286, 7.246], ["Si", 3.824, 13.287, 7.246], ["Si", 0.002, 8.654, 7.468], ["Si", 3.812, 8.654, 7.47], ["Ni", 0.004, 6.296, 7.567], ["Ni", 3.813, 6.296, 7.569], ["Si", -0.017, 3.955, 7.73], ["Si", 3.792, 3.955, 7.731], ["Si", 5.719, 14.934, 8.282], ["Si", 1.91, 14.936, 8.283], ["Ni", 1.916, 12.615, 8.415], ["Ni", 5.724, 12.62, 8.453], ["Si", 1.913, 10.302, 8.464], ["Si", 5.72, 10.303, 8.465], ["Si", 1.904, 5.539, 8.676], ["Si", 5.714, 5.54, 8.677], ["Ni", 1.882, 3.227, 8.82], ["Ni", 5.693, 3.229, 8.822], ["Si", 1.914, 0.934, 9.239], ["Si", 5.719, 0.934, 9.24], ["Ni", 0.006, 9.635, 9.598], ["Ni", 3.817, 9.634, 9.603], ["Si", 0.02, 11.992, 9.623], ["Si", 3.815, 11.992, 9.626], ["Si", -0.006, 7.283, 9.666], ["Si", 3.802, 7.282, 9.668], ["Si", 3.787, 2.573, 10.034], ["Si", -0.02, 2.566, 10.035], ["Ni", 0.022, 0.281, 10.436], ["Ni", 3.829, 0.289, 10.452], ["Si", 1.922, 13.578, 10.583], ["Si", 1.91, 8.863, 10.658], ["Si", 5.731, 13.581, 10.648], ["Si", 5.721, 8.868, 10.665], ["Ni", 1.89, 6.516, 10.714], ["Ni", 5.704, 6.521, 10.715], ["Si", 1.828, 4.168, 10.959], ["Si", 5.643, 4.17, 10.961], ["Si", 0.019, 15.332, 11.79], ["Si", 3.839, 15.332, 11.79], ["Si", 0.03, 10.582, 11.773], ["Si", 3.859, 10.586, 11.779], ["Ni", 0.046, 12.974, 11.832], ["Ni", 3.805, 12.978, 11.835], ["Si", 3.809, 5.821, 11.889], ["Si", -0.003, 5.807, 11.89], ["Ni", 3.694, 3.556, 12.027], ["Ni", -0.116, 3.532, 12.034], ["Si", 3.822, 1.33, 12.601], ["Si", 0.012, 1.286, 12.619], ["Ni", 1.947, 9.75, 12.722], ["Ni", 5.759, 9.769, 12.727], ["Si", 5.842, 7.444, 12.769], ["Si", 2.031, 7.434, 12.77], ["Si", 1.929, 12.036, 12.786], ["Si", 5.738, 12.115, 12.816], ["Si", 0.579, 4.48, 13.989], ["Si", 0.642, 13.994, 13.989], ["Si", 2.441, 3.067, 13.989], ["Si", 3.849, 9.123, 13.989], ["Ni", 5.673, 0.774, 13.989], ["Ni", 3.982, 6.806, 13.989], ["Si", 4.391, 4.49, 13.989], ["Si", 3.165, 14.006, 13.989], ["Si", 6.245, 3.058, 13.989], ["Si", 0.037, 9.119, 13.989], ["Ni", 1.901, 0.771, 13.989], ["Ni", 0.172, 6.796, 13.989], ["Si", 5.738, 12.115, 15.161], ["Si", 1.929, 12.036, 15.191], ["Si", 2.031, 7.434, 15.207], ["Si", 5.842, 7.444, 15.208], ["Ni", 5.759, 9.769, 15.25], ["Ni", 1.947, 9.75, 15.255], ["Si", 0.012, 1.286, 15.358], ["Si", 3.822, 1.33, 15.376], ["Ni", -0.116, 3.532, 15.943], ["Ni", 3.694, 3.556, 15.95], ["Si", -0.003, 5.807, 16.087], ["Si", 3.809, 5.821, 16.089], ["Ni", 3.805, 12.978, 16.142], ["Ni", 0.046, 12.974, 16.145], ["Si", 3.859, 10.586, 16.198], ["Si", 0.03, 10.582, 16.204], ["Si", 3.839, 15.332, 16.187], ["Si", 0.019, 15.332, 16.187], ["Si", 5.643, 4.17, 17.016], ["Si", 1.828, 4.168, 17.018], ["Ni", 1.89, 6.516, 17.263], ["Ni", 5.704, 6.521, 17.262], ["Si", 5.721, 8.868, 17.312], ["Si", 5.731, 13.581, 17.329], ["Si", 1.91, 8.863, 17.319], ["Si", 1.922, 13.578, 17.394], ["Ni", 3.829, 0.289, 17.525], ["Ni", 0.022, 0.281, 17.541], ["Si", -0.02, 2.566, 17.942], ["Si", 3.787, 2.573, 17.943], ["Si", 3.802, 7.282, 18.309], ["Si", -0.006, 7.283, 18.312], ["Si", 3.815, 11.992, 18.351], ["Si", 0.02, 11.992, 18.354], ["Ni", 3.817, 9.634, 18.374], ["Ni", 0.006, 9.635, 18.379], ["Si", 5.719, 0.934, 18.737], ["Si", 1.914, 0.934, 18.738], ["Ni", 5.693, 3.229, 19.155], ["Ni", 1.882, 3.227, 19.157], ["Si", 5.714, 5.54, 19.3], ["Si", 1.904, 5.539, 19.301], ["Si", 5.72, 10.303, 19.512], ["Si", 1.913, 10.302, 19.513], ["Ni", 5.724, 12.62, 19.524], ["Ni", 1.916, 12.615, 19.562], ["Si", 1.91, 14.936, 19.694], ["Si", 5.719, 14.934, 19.695], ["Si", 3.792, 3.955, 20.246], ["Si", -0.017, 3.955, 20.247], ["Ni", 3.813, 6.296, 20.408], ["Ni", 0.004, 6.296, 20.41], ["Si", 3.812, 8.654, 20.507], ["Si", 0.002, 8.654, 20.509], ["Si", 3.824, 13.287, 20.731], ["Si", 0.003, 13.286, 20.731], ["Ni", 5.715, 0.014, 20.903], ["Ni", 1.912, 0.013, 20.903], ["Si", 1.895, 2.31, 21.234], ["Si", 5.704, 2.311, 21.233], ["Si", 1.908, 7.003, 21.528], ["Si", 5.716, 7.004, 21.528], ["Ni", 5.715, 9.33, 21.648], ["Ni", 1.907, 9.327, 21.647], ["Si", 1.909, 11.674, 21.731], ["Si", 5.717, 11.679, 21.718], ["Si", 3.811, 0.702, 22.096], ["Si", 0.002, 0.701, 22.091], ["Ni", -0.009, 3.032, 22.372], ["Ni", 3.799, 3.033, 22.372], ["Si", 3.805, 5.359, 22.528], ["Si", -0.004, 5.358, 22.529], ["Si", 3.812, 10.029, 22.791], ["Si", 0.003, 10.028, 22.791], ["Ni", 0.0, 12.35, 22.893], ["Ni", 3.815, 12.35, 22.894], ["Si", 3.81, 14.671, 23.064], ["Si", 0.003, 14.671, 23.065], ["Si", 5.705, 3.731, 23.494], ["Si", 1.897, 3.731, 23.494], ["Ni", 1.901, 6.063, 23.655], ["Ni", 5.709, 6.063, 23.655], ["Si", 5.712, 8.4, 23.787], ["Si", 1.904, 8.399, 23.787], ["Si", 5.716, 13.038, 24.075], ["Si", 1.907, 13.038, 24.071], ["Ni", 1.906, 15.365, 24.242], ["Ni", 5.715, 15.366, 24.238], ["Si", -0.003, 2.09, 24.478], ["Si", 3.805, 2.09, 24.478], ["Si", -0.002, 6.765, 24.788], ["Si", 3.806, 6.764, 24.788], ["Ni", 3.808, 9.092, 24.933], ["Ni", -0.001, 9.092, 24.932], ["Si", 0.0, 11.425, 25.059], ["Si", 3.811, 11.424, 25.059], ["Si", 1.905, 0.463, 25.414], ["Si", 5.714, 0.463, 25.414], ["Ni", 5.709, 2.799, 25.615], ["Ni", 1.902, 2.799, 25.615], ["Si", 1.903, 5.123, 25.776], ["Si", 5.712, 5.123, 25.776], ["Si", 1.904, 9.783, 26.085], ["Si", 5.712, 9.783, 26.085], ["Ni", 5.713, 12.108, 26.229], ["Ni", 1.905, 12.107, 26.226], ["Si", 1.905, 14.433, 26.395], ["Si", 5.713, 14.433, 26.394], ["Si", 3.806, 3.492, 26.756], ["Si", -0.002, 3.492, 26.756], ["Ni", 0.0, 5.819, 26.908], ["Ni", 3.808, 5.819, 26.909]], "upper_crystal": {"fills_the_heights_above_A": 26.987, "vectors_A": [[3.8085, 0.0, 0.0], [-1.9043, 15.5871, 0.0], [1.9043, -6.2814, 0.658]], "atoms_A": [["Ni", 5.713, 0.0, 20.983], ["Si", 5.713, -0.931, 23.121], ["Si", 5.713, -2.792, 27.399]]}}, "notes_on_the_results": {"doubts": ["Few or none of the search's random starts led straight to this form, so a lower one may well exist.", "The bicrystal in which it was searched was distorted even in its grains' middles, so thicker grains may have another form."]}, "run_times": ["r²SCAN relaxation between two leads, in our DFT code (364 atoms): 2,336 s on 32 vCPUs (Intel Xeon).", "r²SCAN transmission in our DFT code (508 atoms): 733 s on one H100.", "PBEsol transmission in our DFT code (508 atoms): 502 s on one H100.", "LAK transmission in our DFT code (508 atoms): 1,340 s on one H100."]}